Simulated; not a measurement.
{"formula": "LaNd3O6", "space_group": "R-3", "property": "refractive index and optical absorption", "method": {"name": "r²SCAN by independent particles, moved to HSE06's gap, without excitons, local fields, phonons or spin–orbit coupling", "program": "our DFT code", "known_error": "We have no test with 4f electrons held in the core, and in our tests on 54 other crystals with direct gaps over 1.2 eV, it missed the refractive index measured below the gap by 3% on average."}, "notes": ["The 4f electrons of Nd are held in the core, so every transition from or to them is missing, and the real crystal can absorb light below these onsets. r²SCAN misplaces the f levels of La, so the transitions from or to them are unreliable.", "The remaining notes are on the crystal's structure and ground state.", "Nd is calculated as trivalent, with its 4f electrons held in the core, so their moment and levels are left out. Its PAW file is pslibrary's, regenerated with an added f projector that was set by agreement with VASP.", "The gap in r²SCAN is usually too narrow, but the 4f levels that are left out, above all Pr's and Tb's, can really lie inside a wide gap, and make the real one narrower still."], "structure": {"cell": {"a": 10.102, "c": 11.939}, "sites": [["La", "3a", 0, 0, 0], ["La", "3b", 0, 0, 0.5], ["Nd", "18f", 0.0365, 0.2646, 0.212], ["O", "18f", 0.0257, 0.223, 0.4045], ["O", "18f", 0.0282, 0.1869, 0.8653]], "relaxed_in": "r²SCAN", "starting_structure": "a calculated one from the Alexandria database"}, "values": {"refractive_index_at_long_wavelengths": 1.95, "electronic_permittivity": 3.8, "refractive_index_at_589_nm": 1.99, "refractive_index_at_589_nm_by_polarisation": {"across c": 1.98, "along c": 1.99}, "birefringence_at_long_wavelengths": 0.011, "birefringence_at_589_nm": 0.012, "abbe_number": 38, "onset_of_direct_absorption_at_1_per_μm_eV": 5.44, "onset_above_band_gap_eV": 0.43, "onset_of_direct_absorption_at_10_per_μm_eV": 6.11, "direct_absorption_at_589_nm_per_μm": 0, "efficiency_of_an_ideal_solar_cell_0.5_μm_thick_by_direct_absorption_percent": 0.0}, "ground_state": {"method": "r²SCAN", "program": "our DFT code", "energy_above_hull_meV_per_atom": 35, "magnetic_order_without_4f_moments": "none"}, "notes_on_the_results": {"notes": ["Every transition is moved up by 0.96 eV, which makes the least direct gap 5.01 eV, as in HSE06. That is also its band gap.", "The transition across r²SCAN's least direct gap, at Γ, is weak: its Kane energy 2|p|²/m is 0.25 eV, as a mean over polarisations (0.00 across c and 0.75 along c). The first transition at that point whose mean Kane energy is 1 eV or more lies 0.46 eV higher.", "Direct absorption that is under 1 per μm, but can still matter in a thick piece, begins at the least direct gap of 5.01 eV.", "Some polarisation reaches 1 per μm at 5.29 eV, and at 5.45 eV all of them do, a spread of 0.16 eV. By axis, it is first reached at 5.45 eV across c and 5.29 eV along c.", "Up to 12 eV, the mean ε₂, smoothed by 0.1 eV, has peaks of 5.4 at 7.5 eV and 5.7 at 9.7 eV.", "The onsets share the error of HSE06's gap. In our tests on crystals other than halides to which it gave 4 to 6 eV, HSE06 missed 14 measured band gaps by 0.4 eV on average, nearly always too narrow, and 28 edges of absorption by as much, either way."]}, "run_times": {"this_property": ["Our DFT code, HSE06 single point with band energies (20 atoms, 3×3×3 k-mesh, bands at 4 k-points): 1.9 min on 16 vCPUs (AMD EPYC).", "Our DFT code, r²SCAN single point with independent-particle optics, 2 runs (20 atoms, 54 k-points): 14 s (1 k-point for the optics, 93 empty bands) and 7.5 min (125 empty bands, k·p interpolation between the k-points) on 4 vCPUs (AMD EPYC).", "Together these used 61 vCPU-minutes."]}}